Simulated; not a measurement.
{"formula": "Sr2LaOsO6", "space_group": "P2_1/c", "property": "refractive index and optical absorption", "method": {"name": "r²SCAN by independent particles, moved to HSE06's gap, without excitons, local fields, phonons or spin–orbit coupling", "program": "dft", "known_error": "We have no test on magnets, and in our tests on 54 other crystals with direct gaps over 1.2 eV, it missed the refractive index measured below the gap by 3% on average."}, "notes": ["In a magnet one shift for all transitions is crude, and those within an ion's own shell, which colour many such crystals, are missing. If p, d or f levels of Os form a band edge, spin–orbit coupling mixes them, which can brighten a weak or forbidden transition, though not one that parity forbids. r²SCAN misplaces the f levels of La, so the transitions from or to them are unreliable.", "Spin–orbit coupling, which is left out, may change the gap and this spectrum.", "The onsets share the error of HSE06's gap. In our one test on a magnet of a 4d or 5d metal HSE06's gap was about 2 eV wider than the measured one, and in 44 magnetic insulators of 3d metals it missed by 0.7 eV on average.", "Coordinates of k are in the reciprocal axes of the conventional cell.", "The remaining notes are on the crystal's structure and ground state.", "With spin–orbit coupling a gap in r²SCAN is usually too narrow, so it needn't be nearer the real one than the gap without.", "The magnetic orders were compared without spin–orbit coupling, which is strong on Os, and can change which is lowest.", "r²SCAN can choose the wrong magnetic order, or give one to a crystal that really has none."], "caution": "The crystal's structure or ground state is in some doubt; see the notes after the results.", "structure": {"cell": {"a": 5.87, "b": 6.017, "c": 10.167, "beta": 124.53}, "sites": [["Sr", "4e", 0.2638, 0.0467, 0.75], ["La", "2a", 0, 0, 0], ["Os", "2d", 0.5, 0, 0.5], ["O", "4e", 0.1819, 0.0343, 0.2757], ["O", "4e", 0.2773, 0.6857, 0.0467], ["O", "4e", 0.375, 0.2309, 0.0543]], "relaxed_in": "r²SCAN", "starting_structure": "a calculated one from the Open Quantum Materials Database"}, "values": {"refractive_index_at_long_wavelengths": 2.13, "electronic_permittivity": 4.52, "refractive_index_at_589_nm": 2.23, "refractive_index_at_589_nm_by_polarisation": {"at 14° from a": 2.2, "along b": 2.22, "at 20° from c": 2.26}, "birefringence_at_long_wavelengths": 0.024, "birefringence_at_589_nm": 0.057, "abbe_number": null, "onset_of_direct_absorption_at_1_per_μm_eV": 2.85, "onset_above_band_gap_eV": 0.5, "onset_of_direct_absorption_at_10_per_μm_eV": 2.99, "direct_absorption_at_589_nm_per_μm": 0, "efficiency_of_an_ideal_solar_cell_0.5_μm_thick_by_direct_absorption_percent": 5.4}, "ground_state": {"method": "r²SCAN", "program": "dft", "energy_above_hull_meV_per_atom": 6, "magnetic_order": "antiferromagnetic"}, "notes_on_the_results": {"notes": ["Every transition is moved up by 1.21 eV, which makes the least direct gap 2.54 eV, as in HSE06. The band gap in HSE06 is 2.35 eV, and without phonons nothing is absorbed between the two.", "The transition across r²SCAN's least direct gap, at the zone-boundary point k = (0, 0, 0.5), is forbidden or nearly so: its Kane energy 2|p|²/m is under 0.01 eV. No transition at that point up to 3.0 eV higher has a mean Kane energy of 1 eV.", "Direct absorption that is under 1 per μm, but can still matter in a thick piece, begins at the least direct gap of 2.54 eV.", "The polarisations' onsets lie close together: their spread, from where one reaches 1 per μm to where all do, is 0.07 eV.", "Up to 10 eV, the mean ε₂, smoothed by 0.1 eV, has peaks of 3.2 at 3.1 eV, 5.5 at 5.2 eV and 6.0 at 8.1 eV.", "The mean index rises by 0.1253 from 656 to 486 nm, for an Abbe number of 9.8, which doesn't count, since the crystal absorbs at or near those wavelengths.", "Sunlight (AM1.5G) offers 8.2 mA/cm² above the band gap of 2.35 eV, of which a film 500 nm thick on a mirror, with no reflection at its front, absorbs 2.9 by direct transitions. With only the radiative loss of a perfect absorber with that gap, a film's efficiency would be 5.4%.", "The remaining notes are on the crystal's structure and ground state.", "Without a U, the gap in r²SCAN of a compound with moments on an open d shell can be several times too narrow."]}, "run_times": {"this_property": ["HSE06 single point with band energies (20 atoms, 24 k-points, bands at 7 k-points, spin-polarised): 85 s on 16 vCPUs (Intel Xeon).", "r²SCAN single point with independent-particle optics (20 atoms, 140 k-points, 200 bands, k·p interpolation between the k-points, spin-polarised): 2.7 min on 16 vCPUs (Intel Xeon).", "r²SCAN single point with independent-particle optics (20 atoms, 140 k-points, 1 k-point for the optics, 81 empty bands, spin-polarised): 2.0 min on 16 vCPUs (Intel Xeon).", "Together these used 97 vCPU-minutes."]}}